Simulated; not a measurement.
{"formula": "Sb2Se3", "space_group": "Pnma", "property": "the elastic constants, and the bulk, shear and Young's moduli, in a hybrid", "method": {"name": "small strains in a hybrid, starting from the crystal as relaxed in PBE0", "program": "dft", "run_in": "PBE0", "as_run": ["The DFT code strained the relaxed crystal in PBE0. Its stresses are corrected for a coarse k-mesh by runs of r²SCAN."], "by_quantity": ["bulk modulus: PBE0, Hill's mean"], "in_general": "The crystal is strained slightly along each independent direction, in the hybrid that relaxed it and its own magnetic order. Each cell's atoms are relaxed on a coarse k-mesh, and r²SCAN's change of stress on a fine one corrects for that, except in a magnetic or correlated insulator, or where a strain nearly closes r²SCAN's gap. The moduli are Hill's means at 0 K. The DFT code relaxes the crystal and each strained cell's atoms, and gives the stresses. Our own scripts combine them and fit the constants."}, "notes": ["The DFT code strained the relaxed crystal in PBE0. Its stresses are corrected for a coarse k-mesh by runs of r²SCAN."], "caution": "Some of these results are doubtful; see the notes after them.", "values": {"bulk_modulus_in_GPa": 16, "shear_modulus_in_GPa": 9, "Young's_modulus_in_GPa": 24}, "structure": {"cell": {"a": 12.574, "b": 3.971, "c": 11.827}, "sites": [["Sb", "4c", 0.0412, 0.25, 0.1717], ["Sb", "4c", 0.363, 0.25, 0.9643], ["Se", "4c", 0.0486, 0.25, 0.6252], ["Se", "4c", 0.2028, 0.25, 0.3121], ["Se", "4c", 0.371, 0.25, 0.5551]], "relaxed_in": "PBE0", "starting_structure": "a measured one from the Crystallography Open Database"}, "notes_on_the_results": {"notes": ["Elastic constants in GPa (atoms relaxed under strains of about 1%, x along a and y in the plane of a and b): C₁₁ = 13.5, C₁₂ = 8.2, C₁₃ = 8.3, C₂₂ = 76.4, C₂₃ = 14.0, C₃₃ = 25.9, C₄₄ = 18.4, C₅₅ = 9.6, C₆₆ = 3.2.", "A polycrystal, by Hill's mean: bulk modulus 15.9 GPa, shear modulus 9.4 GPa, Young's modulus 23.5 GPa, Poisson's ratio 0.25. The crystal is so anisotropic that the mean is only a rough guide, since Reuss's and Voigt's bounds put the bulk modulus between 12.2 and 19.7 GPa and the shear modulus between 6.8 and 11.9 GPa.", "Held at the hybrid's lattice and not its own, and with its atoms relaxed, r²SCAN gives a bulk modulus of 17.5 GPa and a shear modulus of 9.7 GPa."]}, "run_times": {"this_calculation": ["r²SCAN relaxation in a fixed cell for the elastic constants, 7 runs (20 atoms, 32 k-points): from 54 s (6 steps) to 97 s (10 steps) on 16 vCPUs (AMD EPYC), summing to 9.0 min.", "PBE0 relaxation in a fixed cell for the elastic constants, 6 runs (20 atoms, 6 k-points): from 7.4 min (6 steps) to 16 min (8 steps) on 16 vCPUs, summing to 62 min.", "r²SCAN single point for the elastic constants, 12 runs (20 atoms): from 9 s (6 k-points) to 28 s (32 k-points) on 4 vCPUs (AMD EPYC), summing to 3.6 min.", "Together these used 19 vCPU-hours."]}}